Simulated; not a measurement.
{"formula": "PtO2", "space_group": "P6_3mc", "property": "relaxed structure and formation energy", "method": {"name": "r²SCAN+rVV10", "program": "our DFT code", "known_error": "On layered crystals in our tests, it missed measured formation enthalpies by 0.08 eV per atom and volumes by 1.9% on average. Its competing phases and elements may have used any of our builds. Put on one zero, their energies agreed within 0.13 meV per atom in nine of ten, but about one magnetic run in fifty ended in another state."}, "notes": ["A learned potential took the relaxation's first steps, and DFT finished it. No distortion of lower symmetry was looked for, except any that an order of spins or orbitals brings, so the crystal may be unstable against one.", "The values with spin–orbit coupling rest on a further run, with no atom moved. All the others leave it out. In our tests on six compounds, our DFT code and VASP differed by 0.01 eV per atom on average in the coupling's effect on the formation energy.", "The hull is built from a list of measured and predicted phases of these elements, in the same method. Most of those were relaxed by a learned potential and then loosely by DFT, which in a few left the potential's cell as it was.", "In our tests the cohesive energies of 22 transition metals missed by 0.4 eV per atom on average, and a compound carries its elements' errors in proportion.", "A label such as O1 counts that element's sites, in the structure's order.", "The formation energy is relative to fcc Pt and O₂ molecules.", "In our tests on compounds of Rh, Ir, Pd, Pt or Au with oxygen or a halogen, the gap in r²SCAN+rVV10 was typically 30 to 50% narrower than HSE06's, which may itself be too wide."], "values": {"formation_energy_eV_per_atom": -0.598, "energy_above_hull_meV_per_atom": 73, "cohesive_energy_eV_per_atom": 4.54, "band_gap_eV": 1.67, "gap_is_direct": false, "least_direct_gap_eV": 2.31, "density_g_per_cm3": 10.86, "volume_Å3_per_atom": 11.57, "magnetic_order": "none", "formation_energy_with_spin_orbit_eV_per_atom": -0.624, "band_gap_with_spin_orbit_eV": 1.69, "least_direct_gap_with_spin_orbit_eV": 2.16, "dimensions_of_bonding": 2, "is_polar": true, "nearest_neighbours_Å": {"Pt–O": 2.03}, "neighbours": {"Pt": "6 O at 2.03 Å [PtO₆ octahedron, angles 79 to 101°]", "O1": "3 Pt at 2.03 Å", "O2": "3 Pt at 2.03 Å"}, "shortest_distances_of_other_pairs_Å": {"Pt–Pt": 3.12}, "lowest_mixture_of_other_formulas": [{"formula": "Pt3O4", "space_group": "Pm-3n", "share_of_atoms": 0.778, "formation_energy_eV_per_atom": -0.594, "structure_is_from": "the Materials Project"}, {"formula": "O2", "space_group": "C2/m", "share_of_atoms": 0.222, "formation_energy_eV_per_atom": -0.068, "structure_is_from": "the Materials Project"}], "energy_above_that_mixture_meV_per_atom": -121}, "measured": ["Measured on PtO2 (P-3m1): band gap 1.3 eV (film, optical).", "Measured on PtO2 (P-3m1): band gap 1.8 eV (nanostructure, quoted from Jin et al.).", "Measured on PtO2 (P-3m1): density 10.2 g/cm³.", "Measured on PtO2 (phase not stated): density 10200 kg/m³ (298 K).", "Measured on PtO2 (phase not stated): density 10200 kg/m³, or 10.2 g/cm³ (298 K).", "Measured on PtO2 (phase not stated): formation enthalpy -133.3 kJ/mol.", "Measured on PtO2 (phase not stated): formation enthalpy -133.98 kJ/mol (298 K).", "Measured on PtO2 (phase not stated): formation enthalpy -134 kJ/mol (298 K)."], "structure": {"cell": {"a": 3.118, "c": 8.246}, "sites": [["Pt", "2b", "1/3", "2/3", 0], ["O", "2a", 0, 0, 0.1133], ["O", "2b", "1/3", "2/3", 0.387]], "relaxed_in": "r²SCAN+rVV10", "before_relaxation": {"source": "a calculated one from the Materials Project", "space_group": "P6_3mc", "cell": {"a": 3.131, "c": 8.583}, "sites": [["Pt", "2b", "1/3", "2/3", 0], ["O", "2a", 0, 0, 0.1092], ["O", "2b", "1/3", "2/3", 0.3908]]}}, "notes_on_the_results": {"notes": ["Through its 6 O, Pt shares edges with 6 Pt.", "The strongest bonds, judged by their lengths, form layers, and the shortest contact between those is O–O at 2.89 Å.", "The crystal lies 73 meV per atom above another structure of this formula, a measured one (COD 1530633) in space group Pnnm. That structure has a formation energy of −0.671 eV per atom and 10.6 Å³ per atom, and is listed with 6 atoms in its primitive cell. On its own mesh of k-points, that structure's gap is 0.9 eV in r²SCAN+rVV10 (a full calculation, which looks between those k-points, may find it up to 1 eV narrower, or closed).", "No moments survive from a start with parallel spins.", "The band gap is indirect, from a point near k = (0.08, 0.03, 0) to a point near k = (0.34, 0, 0). The least direct gap lies at a point near k = (0.27, 0, 0). Here k is in the reciprocal axes of the conventional cell."]}, "run_times": {"relaxation_and_ground_state": ["The learned potential PET-MAD, first guess at the structure, which DFT may not use (6 atoms): 12 s on 4 vCPUs (AMD EPYC).", "Our DFT code, r²SCAN+rVV10 single point, 2 runs (6 atoms): 6 s (147 k-points) and 10 s (192 k-points, spin-polarised) on 4 vCPUs (AMD EPYC).", "Our DFT code, r²SCAN+rVV10 relaxation, 2 runs (6 atoms): 10 s (192 k-points, 8 steps) and 10 s (720 k-points, 2 steps) on 4 vCPUs (AMD EPYC).", "Our DFT code, r²SCAN+rVV10 single point with band energies, 3 runs (6 atoms, 192 k-points): from 6 s (bands at 10 k-points) to 10 s (bands at 89 k-points) on 4 vCPUs (AMD EPYC), summing to 24 s.", "Our DFT code, r²SCAN+rVV10+SOC single point with band energies (6 atoms, 147 k-points, bands at 12 k-points): 9 s on 4 vCPUs (AMD EPYC).", "Together these used 5.4 vCPU-minutes."]}}